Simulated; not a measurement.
{"formula": "SrBi2Ta2O9", "space_group": "I4/mmm", "property": "Seebeck coefficient against doping and temperature", "of": {"carriers": "holes"}, "method": {"name": "Boltzmann equation at a constant relaxation time, on HSE06's bands with spin–orbit coupling, as our own script fitted them to its levels and r²SCAN's", "program": "The DFT code and BoltzTraP2 26.3.1", "known_error": "In our only tests with gaps over 1 eV in r²SCAN, on three oxides and TiCoSb, whose gaps reach 2.2 eV, it fell short of all 14 measured coefficients, typically by a third. Our checks add no k-points between the lines that a note describes, so a value can occasionally be off by several times what they show, above all where many bands cross near an edge, as in a supercell."}, "notes": ["Each mass is that of one parabolic band with as many holes and the same conductivity or Seebeck coefficient.", "The values without an axis are for grains of all orientations side by side.", "While one sign of carrier conducts, the coefficient depends on how the relaxation time changes with energy, and not on its length. The second set of values has scattering in proportion to the density of states, which in doped crystals missed measurements by more, nearly always falling short, and sometimes had the wrong sign.", "Doping only moves the Fermi level in the static crystal's bands, which is crude at 10²¹ per cm³. Phonon drag and polarons are left out, and whether the crystal can be so doped or so heated isn't calculated.", "The remaining notes are on the crystal's structure and ground state.", "A real form can lie above another if it is made at high pressure or temperature. DFT can also misrank two forms, as r²SCAN puts rutile above anatase, and hcp Co above bcc.", "With spin–orbit coupling a gap in r²SCAN is usually too narrow, so it needn't be nearer the real one than the gap without."], "caution": "Some of these results are doubtful; see the notes after them.", "values": {"net_doping_per_cm3": [1e+18, 1e+19, 1e+20, 1e+21], "seebeck_coefficient_microvolt_per_K": {"300 K": [732, 534, 337, 150], "600 K": [795, 597, 399, 201], "900 K": [828, 629, 431, 233]}, "seebeck_coefficient_with_scattering_by_density_of_states_microvolt_per_K": {"300 K": [706, 508, 314, 155], "600 K": [812, 613, 416, 225], "900 K": [840, 642, 444, 244]}, "seebeck_coefficient_by_axis_microvolt_per_K": {"a": {"300 K": [736, 538, 341, 154], "600 K": [798, 600, 402, 204], "900 K": [829, 630, 432, 233]}, "c": {"300 K": [687, 489, 292, 102], "600 K": [744, 546, 348, 149], "900 K": [810, 612, 414, 227]}}, "conductivity_over_relaxation_time_1e18_per_ohm_m_s": {"300 K": [0.0093, 0.093, 0.92, 8.1], "600 K": [0.0077, 0.077, 0.77, 7.3], "900 K": [0.0072, 0.072, 0.72, 7.0]}, "conductivity_over_relaxation_time_by_axis_1e18_per_ohm_m_s": {"a": {"300 K": [0.013, 0.13, 1.3, 11], "600 K": [0.011, 0.11, 1.1, 10], "900 K": [0.01, 0.1, 1.0, 10]}, "c": {"300 K": [0.0022, 0.022, 0.21, 1.5], "600 K": [0.0012, 0.012, 0.12, 1.0], "900 K": [0.00097, 0.0097, 0.096, 0.86]}}, "fermi_level_below_the_valence_band_top_eV": {"300 K": [-0.16, -0.1, -0.04, 0.03], "600 K": [-0.37, -0.25, -0.13, 0.0], "900 K": [-0.6, -0.42, -0.24, -0.04]}, "conductivity_mass_in_electron_masses": {"300 K": [3.0, 3.0, 3.1, 3.5], "600 K": [3.7, 3.7, 3.7, 3.8], "900 K": [3.9, 3.9, 3.9, 4.0]}, "seebeck_mass_in_electron_masses": {"300 K": [6.4, 6.4, 6.3, 6.1], "600 K": [5.2, 5.2, 5.2, 4.9], "900 K": [4.4, 4.4, 4.4, 4.2]}, "highest_power_factor_over_relaxation_time_1e10_W_per_m_K2_s": {"300 K": 19, "600 K": 30, "900 K": 38}, "doping_at_that_power_factor_per_cm3": {"300 K": 8e+20, "600 K": 1e+21, "900 K": 1e+21}, "seebeck_coefficient_at_that_power_factor_microvolt_per_K": {"300 K": 171, "600 K": 201, "900 K": 233}, "gap_of_these_bands_eV": 3.16}, "structure": {"cell": {"a": 3.905, "c": 24.673}, "sites": [["Sr", "2a", 0, 0, 0], ["Bi", "4e", 0, 0, 0.2005], ["Ta", "4e", 0, 0, 0.4138], ["O", "2b", 0, 0, 0.5], ["O", "4d", 0, 0.5, 0.25], ["O", "4e", 0, 0, 0.3377], ["O", "8g", 0, 0.5, 0.0774]], "relaxed_in": "r²SCAN", "starting_structure": "a calculated one from the Materials Project"}, "ground_state": {"method": "r²SCAN", "program": "dft", "energy_above_hull_meV_per_atom": 21, "magnetic_order": "none"}, "notes_on_the_results": {"notes": ["The bands are r²SCAN's, corrected by a fit to HSE06's own levels at 36 k-points. Near the edges the fit misses a point that is left out of it by about 6 meV, on average.", "The bands have a gap of 3.16 eV, against a gap of 2.27 eV in r²SCAN with spin–orbit coupling.", "The sums count the calculated bands' states within 1.2 eV of the band edges, with BoltzTraP2's limit on the Fermi function's argument (fd._FD_XMAX) set to 60. For the second set, our script finds the mean squared velocity at each energy in bins of 0.005 meV, on up to eight randomly shifted k-meshes.", "BoltzTraP2 interpolated the bands from 505 k-points that symmetry leaves distinct, and misses further points near the edges by about 1 meV. The crystal's lattice planes lie up to 12.3 Å apart, so each k-point near a band edge was put on a line of 16 across the zone, at right angles to those planes. As a check, the sums were repeated with lines of half as many, and with a Fourier series that is smoother from one line to the next, each time with other random shifts. That changes the given tables of Seebeck coefficients and conductivities by 2% or less, with a coefficient's size taken as at least 86 μV/K and at most 500.", "The highest power factor is sought among the dopings of 10¹⁷ to 10²¹ per cm³ that give the coefficient the carriers' own sign, and leave the Fermi level within 0.5 eV of the gap. At 600 and 900 K it is still rising at one of those limits.", "The remaining notes are on the crystal's structure and ground state.", "The crystal lies 21 meV per atom above another structure of this formula, a measured one (COD 1525918) in space group Cmc2_1.", "Without spin–orbit coupling, a wide gap in r²SCAN of an oxide of Bi is typically within about 10% of the measured edge of absorption."]}, "run_times": {"this_property": ["r²SCAN+SOC single point with band energies, 10 runs (14 atoms, 49 k-points): from 8 s (bands at 6 k-points) to 59 s (bands at 94 k-points) on 16 vCPUs, summing to 5.0 min.", "Gaussian-process model of a hybrid's correction to the bands, 3 runs: 1 to 2 s each on 4 vCPUs (AMD EPYC), summing to 5 s.", "HSE06+SOC single point with band energies, 2 runs (14 atoms, 25 k-points, light settings): 79 s (bands at 12 k-points) and 97 s (bands at 18 k-points) on 16 vCPUs (AMD EPYC).", "BoltzTraP2, band interpolation and Boltzmann transport, 3 runs (14 atoms, 12 bands): from 19 s (279 irreducible k-points) to 26 s (505 irreducible k-points) on 4 vCPUs (AMD EPYC), summing to 67 s.", "Together these used 2.2 vCPU-hours."]}}